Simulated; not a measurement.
{"formula": "LaMoO5", "space_group": "P2_1/c", "property": "relaxed structure and formation energy", "method": {"name": "r²SCAN", "program": "dft", "known_error": "On oxides and halides in our tests, it missed measured formation enthalpies by 0.07 eV per atom and volumes by 1% on average. Its competing phases and elements may have used any of our builds. Put on one zero, their energies agreed within 0.13 meV per atom in nine of ten, but about one magnetic run in fifty ended in another state."}, "notes": ["The hull is built from a list of measured and predicted phases of these elements, in the same method. Most of those were relaxed by a learned potential and then loosely by DFT, which in a few left the potential's cell as it was.", "In our tests the cohesive energies of 22 transition metals missed by 0.4 eV per atom on average, and a compound carries its elements' errors in proportion.", "A label such as O1 counts that element's sites, in the structure's order.", "The formation energy is relative to double hcp La, bcc Mo and O₂ molecules.", "Our list of phases has no other structure of this formula, so none was compared.", "The relaxed crystal is itself among the listed phases, one from the Materials Project.", "The gap in r²SCAN is typically 20 to 30% too narrow, by our tests."], "values": {"formation_energy_eV_per_atom": -2.631, "energy_above_hull_meV_per_atom": 59, "cohesive_energy_eV_per_atom": 6.03, "band_gap_eV": 2.61, "gap_is_direct": false, "least_direct_gap_eV": 2.7, "density_g_per_cm3": 4.56, "volume_Å3_per_atom": 16.39, "magnetic_order": "none", "dimensions_of_bonding": 3, "is_polar": false, "nearest_neighbours_Å": {"O–O": 1.49, "Mo–O": 1.74, "La–O": 2.36}, "neighbours": {"La": "8 O at 2.36 to 2.60 Å", "Mo": "4 O at 1.74 to 1.82 Å [MoO₄ tetrahedron, angles 105 to 118°]", "O1": "1 O at 1.49 Å and 2 La at 2.36 and 2.39 Å", "O2 and O5": "1 Mo at 1.80 to 1.82 Å and 2 La at 2.50 to 2.60 Å", "O3 and O4": "1 Mo at 1.74 to 1.75 Å and 1 La at 2.46 to 2.52 Å"}, "shortest_distances_of_other_pairs_Å": {"La–Mo": 3.8, "Mo–Mo": 3.96}, "lowest_mixture_of_other_formulas": [{"formula": "La2Mo2O9", "space_group": "P-1", "share_of_atoms": 0.929, "formation_energy_eV_per_atom": -2.894, "structure_is_by_analogy": true}, {"formula": "O2", "space_group": "C2/m", "share_of_atoms": 0.071, "formation_energy_eV_per_atom": -0.028, "structure_is_from": "the Materials Project"}], "energy_above_that_mixture_meV_per_atom": 59}, "structure": {"cell": {"a": 5.417, "b": 13.11, "c": 7.163, "beta": 115.57}, "sites": [["La", "4e", 0.1591, 0.0686, 0.2844], ["Mo", "4e", 0.4157, 0.1329, 0.8544], ["O", "4e", 0.0466, 0.5516, 0.9859], ["O", "4e", 0.2142, 0.0564, 0.9497], ["O", "4e", 0.2844, 0.6601, 0.4278], ["O", "4e", 0.2613, 0.2495, 0.2577], ["O", "4e", 0.4842, 0.5749, 0.8299]], "relaxed_in": "r²SCAN", "before_relaxation": {"source": "a calculated one from the Alexandria database", "space_group": "P2_1/c", "cell": {"a": 5.497, "b": 13.198, "c": 7.235, "beta": 115.01}, "sites": [["La", "4e", 0.1578, 0.0652, 0.2845], ["Mo", "4e", 0.4214, 0.1353, 0.8583], ["O", "4e", 0.0485, 0.5519, 0.9887], ["O", "4e", 0.2129, 0.0593, 0.9508], ["O", "4e", 0.2747, 0.658, 0.4253], ["O", "4e", 0.2767, 0.2436, 0.2699], ["O", "4e", 0.4864, 0.5757, 0.8315]]}}, "notes_on_the_results": {"notes": ["DFT reaches this structure both by itself and after a learned potential has taken the relaxation's first steps. No distortion of lower symmetry was looked for, except any that an order of spins or orbitals brings, so the crystal may be unstable against one.", "Through its 8 O, La shares edges with 3 La, and corners with 6 Mo. Through its 4 O, Mo shares corners with 6 La.", "No moments survive from a start with parallel spins.", "The band gap is indirect, from Γ to the zone-boundary point k = (0, 0, 0.5). The least direct gap lies at the zone-boundary point k = (0, 0, 0.5). Here k is in the reciprocal axes of the conventional cell."]}, "run_times": {"relaxation_and_ground_state": ["The learned potential PET-MAD, first guess at the structure, which DFT may not use (28 atoms): 15 s on 4 vCPUs (AMD EPYC).", "r²SCAN single point, 3 runs (28 atoms): from 14 s (24 k-points, spin-polarised) to 16 s (96 k-points) on 16 vCPUs (AMD EPYC), summing to 45 s.", "r²SCAN relaxation, 2 runs (28 atoms): 9 s (12 k-points, 5 steps) and 14 s (24 k-points, 7 steps) on 16 vCPUs (AMD EPYC).", "r²SCAN single point with band energies, 3 runs (28 atoms, 24 k-points): from 11 s (bands at 34 k-points) to 23 s (bands at 81 k-points) on 16 vCPUs (AMD EPYC), summing to 48 s.", "Together these used 32 vCPU-minutes."]}}